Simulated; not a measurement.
{"formula": "K3Na2RhF9", "space_group": "C2/m", "property": "effective masses", "method": {"name": "r²SCAN without spin–orbit coupling or phonons, as the bare bands' conductivity masses, averaged over each edge's carriers at 300 K", "program": "The DFT code and BoltzTraP2 26.3.1"}, "notes": ["A carrier's mass is the harmonic mean over directions.", "The distance to the next band is the least at one k-point, among the states within 0.1 eV of the edge.", "The masses are averaged over magnetic domains.", "The moments are held in their order, which a real crystal may have lost at 300 K. Another order, even of nearly the same energy, can halve or double a heavy mass.", "Values are capped at 50 mₑ. A heavier mass is only rough, and the interpolation's noise can make it far too light.", "The remaining notes are on the crystal's structure and ground state.", "r²SCAN can choose the wrong magnetic order, or give one to a crystal that really has none."], "caution": "Some of these results are doubtful; see the notes after them.", "structure": {"cell": {"a": 10.313, "b": 6.016, "c": 7.394, "beta": 90.57}, "sites": [["K", "2a", 0, 0, 0], ["K", "4i", 0.3296, 0, 0.7392], ["Na", "4i", 0.3337, 0, 0.1736], ["Rh", "2c", 0, 0, 0.5], ["F", "2b", 0, 0.5, 0], ["F", "4e", 0.25, 0.25, 0], ["F", "4i", 0.1726, 0, 0.3921], ["F", "8j", 0.0547, 0.2232, 0.6657]], "relaxed_in": "r²SCAN", "starting_structure": "a calculated one from the Alexandria database"}, "values": {"electron_mass_mₑ": "over 50", "electron_masses_by_direction_mₑ": {"at 16° from the normal to the ab plane": "over 50", "at 16° from a": "over 50", "along b": "over 50"}, "electron_density_of_states_mass_mₑ": 25, "effective_density_of_conduction_states_at_300_K_per_cm3": 3.2e+21, "distance_to_the_next_conduction_band_of_its_spin_eV": 2.28, "hole_mass_mₑ": 5.8, "hole_masses_by_direction_mₑ": {"along a": 2.7, "along b": 6.8, "along c": "over 50"}, "hole_density_of_states_mass_mₑ": 14, "effective_density_of_valence_states_at_300_K_per_cm3": 1.3e+21, "distance_to_the_next_valence_band_of_its_spin_eV": 0.0}, "ground_state": {"method": "r²SCAN", "program": "dft", "energy_above_hull_meV_per_atom": 39, "magnetic_order": "antiferromagnetic", "kind_of_order_is_decided_in_this_method": false}, "notes_on_the_results": {"notes": ["Electrons: 140 mₑ at 16° from the normal to the ab plane, 1200 at 16° from a and 2100 along b, with a harmonic mean of 350. Their density-of-states mass, with all bands and valleys, is 25.1 mₑ. At the edge's own wavevector, the next band of its spin lies 2.35 eV higher. Among the states within 0.1 eV of the edge, that vertical distance falls to about 2.28 eV.", "Holes: 2.71 mₑ along a, 6.77 along b and over 1600 along c, with a harmonic mean of 5.80. Their density-of-states mass, with all bands and valleys, is 14.1 mₑ. At the edge's own wavevector, the next band of its spin lies 0.03 eV lower. Among the states within 0.1 eV of the edge, that vertical distance falls to zero.", "The gap of these bands, 0.25 eV, is well under HSE06's, 1.69, so their edges may be other states than the real ones, or have other shapes.", "The magnetic cell is twice as large as the crystal's primitive cell. That folds the bands, so the next band can be the same one, brought from another wavevector.", "The remaining notes are on the crystal's structure and ground state.", "The crystal's relaxation began in space group P-3m1 with 15 atoms in the primitive cell, and didn't keep that symmetry.", "The magnetic order is undecided, since the lowest states are too close to rank with confidence.", "Without a U, the gap in r²SCAN of a compound with moments on an open d shell can be several times too narrow.", "The ground state leaves out spin–orbit coupling, which is strong on Rh, and can change or remove the moments, and with them the order and any gap."], "on_the_method": {"known_error": "We have no test on magnets or on bands as narrow as its electrons' and holes', whose masses depend strongly on the functional, and whose real carriers often hop as small polarons."}}, "run_times": {"this_property": ["r²SCAN single point with band energies, 5 runs (30 atoms, 80 k-points, spin-polarised): from 44 s (bands at 58 k-points) to 3.0 min (bands at 320 k-points) on 16 vCPUs, summing to 8.6 min.", "BoltzTraP2, band interpolation and Boltzmann transport (30 atoms, 18 bands, 601 irreducible k-points): 8 s on 4 vCPUs (AMD EPYC).", "Together these used 2.3 vCPU-hours."]}}